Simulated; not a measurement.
{"formula": "InAlTe3", "space_group": "Cc", "property": "point defect", "of": {"defect": "Mg on Al's site"}, "method": {"name": "r²SCAN+rVV10 supercell at one k-point, searched from several starting structures in PBEsol, corrected for its size, and set against HSE06's band edges", "program": "VASP 6.6.1, with our DFT code for the band edges and the permittivity, and pydefect 0.10.1 for the correction", "known_error": "Twenty-four acceptors' levels were 0.26 eV from measured ones on average, and mostly too deep; formation energies were 0.5 eV off for Schottky and Frenkel pairs, nearly all in halides, and a like calculation of neutral oxygen vacancies was 0.8 eV off."}, "notes": ["Charges from +1 to −1 were calculated, in a supercell of 50 atoms whose images lie 11.8 Å apart. There, at one mean-value k-point, away from Γ, VASP relaxed eight defect structures with PBEsol, and then, with r²SCAN+rVV10, the best at each charge that the defect held. A relaxation stops, often at its first step in the second functional, once it is predicted to gain under 4 meV more in the first or 8 meV in the second, and that gain is counted. One that runs out of steps may have up to 50 meV left. The size correction (after Kumagai and Oba) uses a static permittivity of 10.4 to 13.3 by axis.", "Only the nearest neighbours are listed, so longer bonds may be left out.", "The remaining notes are on the crystal's structure and ground state.", "The gap in r²SCAN+rVV10 is typically 20 to 30% too narrow, by our tests.", "With spin–orbit coupling a gap in r²SCAN+rVV10 is usually too narrow, so it needn't be nearer the real one than the gap without."], "structure": {"cell": {"a": 7.405, "b": 13.027, "c": 7.349, "beta": 106.73}, "sites": [["In", "4a", 0, 0.2481, 0], ["Al", "4a", 0.0296, 0.4167, 0.5079], ["Te", "4a", 0.3629, 0.0712, 0.6335], ["Te", "4a", 0.3873, 0.4259, 0.6466], ["Te", "4a", 0.4001, 0.2603, 0.0996]], "relaxed_in": "r²SCAN+rVV10", "starting_structure": "a calculated one, made by putting other elements into a structure from the Materials Project or the Crystallography Open Database and relaxing it with the learned potential PET-OMat"}, "values": {"host_band_gap_eV": 1.6, "stable_charges": [0, -1], "transition_levels": [{"charges": "0/-1", "above_valence_band_eV": 0.07, "below_conduction_band_eV": 1.53}], "formation_energy_with_fermi_level_at_valence_band_top_eV": {"0": 1.03, "-1": 1.11}, "formation_energy_with_fermi_level_in_mid_gap_eV": 0.3, "growth_for_these_energies": {"favours_the_defect": "most", "chemical_potentials_from_elements_at_0_K_eV": {"Mg": -2.15, "Al": -1.29}, "in_equilibrium_with": ["solid In₂Te₃ from our own calculations", "solid Al₂Te₅ from the Materials Project", "solid MgAl₂Te₄ (structure by analogy)"]}, "unpaired_electrons": {"0": 1, "-1": 0}}, "ground_state": {"method": "r²SCAN+rVV10", "program": "our DFT code", "energy_above_hull_meV_per_atom": 0, "magnetic_order": "none"}, "notes_on_the_results": {"notes": ["Aligned by the mean electrostatic potential, HSE06's valence-band top lies 0.24 eV below r²SCAN+rVV10's, and its conduction-band bottom 0.17 eV above r²SCAN+rVV10's, whose gap is 1.20 eV with the supercell's settings. These values leave out spin–orbit coupling, which narrows the ground state's gap by 0.14 eV. Unless it is said below, a deep level stays put while those edges move, so its depth changes by that edge's shift.", "At a charge of 0 the hole has a wide orbital made of the band's own states, so that hole's energy is counted from the valence-band top, and moves with it from r²SCAN to HSE06.", "At a charge of −1, it has 4 Te at 2.70 to 2.82 Å, where Al had 4 Te at 2.55 to 2.68 Å. At a charge of 0, with one unpaired electron and 45% of the atoms' spin on one Te, it has 4 Te at 2.76 to 2.81 Å, where Al had 4 Te at 2.55 to 2.68 Å.", "With the Fermi level less than 0.50 eV below the conduction-band bottom its energy is below zero, so it would form until it had pushed the Fermi level back."]}, "run_times": {"this_property": ["Our DFT code, r²SCAN single point, 2 runs (10 atoms): 8 s (3×3×3 k-mesh) and 29 s (5×5×5 k-mesh) on 4 vCPUs (Intel Xeon 6975P-C).", "Our DFT code, r²SCAN single point with band energies, 2 runs (10 atoms, 3×3×3 k-mesh): 10 s (bands at 26 k-points) and 93 s (bands at 79 k-points) on 4 vCPUs (AMD EPYC).", "Our DFT code, r²SCAN single point with band energies (10 atoms, 3×3×3 k-mesh, bands at 17 k-points): 6 s on 16 vCPUs (Intel Xeon).", "Our DFT code, HSE06 single point with band energies (10 atoms, 45 k-points, bands at 4 k-points): 2.6 min on 16 vCPUs (AMD EPYC).", "Our DFT code, r²SCAN single point with band energies (10 atoms, 4×4×4 k-mesh, bands at 4 k-points): 19 s on 4 vCPUs (AMD EPYC).", "Our DFT code, r²SCAN DFPT Γ-point phonons, permittivity and Born charges with their ground state (10 atoms, 45 k-points, 5×5×5 k-mesh for the density and further k-points of its own for the field's response): 2.6 min on 16 vCPUs (AMD EPYC).", "pydefect, finite-size charge corrections, 7 runs: 2 to 3 s each on 4 vCPUs (AMD EPYC), summing to 20 s.", "Its runs, timed or not, include those on the perfect crystal, and any on an element, but not those behind its hull of competing phases."]}}